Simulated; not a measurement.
{"formula": "Rb2K2Sb2O5", "space_group": "Cm", "property": "relaxed structure and formation energy", "method": {"name": "r²SCAN", "program": "dft", "known_error": "On oxides and halides in our tests, it missed measured formation enthalpies by 0.07 eV per atom and volumes by 1% on average. Its competing phases and elements may have used any of our builds. Put on one zero, their energies agreed within 0.13 meV per atom in nine of ten, but about one magnetic run in fifty ended in another state."}, "notes": ["A learned potential took the relaxation's first steps, and DFT finished it. No distortion of lower symmetry was looked for, except any that an order of spins or orbitals brings, so the crystal may be unstable against one.", "The values with spin–orbit coupling rest on a further run, with no atom moved. All the others leave it out.", "The hull is built from a list of measured and predicted phases of these elements, in the same method. Most of those were relaxed by a learned potential and then loosely by DFT, which in a few left the potential's cell as it was.", "A label such as Rb1 counts that element's sites, in the structure's order.", "The formation energy is relative to bcc Rb, bcc K, rhombohedral Sb and O₂ molecules.", "Our list of phases has no other structure of this formula, so none was compared.", "The gap in r²SCAN is typically 20 to 30% too narrow, by our tests."], "structure": {"cell": {"a": 9.935, "b": 6.543, "c": 7.689, "beta": 97.77}, "sites": [["Rb", "2a", 0, 0, 0], ["Rb", "2a", 0.3282, 0, 0.3594], ["K", "2a", -0.003, 0, 0.5054], ["K", "2a", 0.6607, 0, 0.6454], ["Sb", "2a", 0.3579, 0, 0.8433], ["Sb", "2a", 0.6617, 0, 0.1909], ["O", "2a", 0.5545, 0, 0.9512], ["O", "4b", 0.0803, 0.2756, 0.2969], ["O", "4b", 0.3745, 0.2265, 0.6907]], "relaxed_in": "r²SCAN", "before_relaxation": {"source": "a calculated one from the Open Quantum Materials Database", "space_group": "Cm", "cell": {"a": 9.871, "b": 6.545, "c": 7.683, "beta": 96.74}, "sites": [["Rb", "2a", 0, 0, 0], ["Rb", "2a", 0.3318, 0, 0.3554], ["K", "2a", 0.001, 0, 0.5079], ["K", "2a", 0.6601, 0, 0.6427], ["Sb", "2a", 0.3513, 0, 0.8405], ["Sb", "2a", 0.665, 0, 0.1842], ["O", "2a", 0.5497, 0, 0.9492], ["O", "4b", 0.0865, 0.2726, 0.2977], ["O", "4b", 0.3709, 0.2292, 0.6869]]}}, "values": {"formation_energy_eV_per_atom": -1.651, "energy_above_hull_meV_per_atom": 14, "cohesive_energy_eV_per_atom": 3.7, "band_gap_eV": 3.44, "gap_is_direct": false, "least_direct_gap_eV": 3.49, "density_g_per_cm3": 3.84, "volume_Å3_per_atom": 22.51, "magnetic_order": "none", "formation_energy_with_spin_orbit_eV_per_atom": -1.646, "band_gap_with_spin_orbit_eV": 3.41, "least_direct_gap_with_spin_orbit_eV": 3.48, "dimensions_of_bonding": 3, "is_polar": true, "nearest_neighbours_Å": {"Sb–O": 1.91, "K–O": 2.62, "Rb–O": 2.93}, "neighbours": {"Rb1": "6 O (2 at 2.93, 2 at 3.10 and 2 at 3.35 Å)", "Rb2": "6 O (2 at 2.93, 2 at 3.00 and 2 at 3.04 Å)", "K1": "4 O (2 at 2.62 and 2 at 2.68 Å) [KO₄ square, angles 84 to 94°]", "K2": "7 O at 2.70 to 3.27 Å", "Sb1 and Sb2": "3 O at 1.91 to 2.02 Å [SbO₃ trigonal pyramid]", "O1": "2 Sb at 2.00 and 2.02 Å (138° apart), 1 K at 2.70 Å and 2 Rb at 3.35 Å", "O2": "1 Sb at 1.91 Å, 2 K at 2.62 and 3.07 Å and 3 Rb (1 at 2.93, 1 at 3.00 and 1 at 3.04 Å)", "O3": "1 Sb at 1.91 Å, 3 K (1 at 2.68, 1 at 2.76 and 1 at 3.27 Å) and 2 Rb at 2.93 and 3.10 Å"}, "shortest_distances_of_other_pairs_Å": {"K–Sb": 3.5, "Rb–K": 3.62, "K–K": 3.65, "Rb–Sb": 3.69, "Sb–Sb": 3.75, "Rb–Rb": 3.98}, "lowest_mixture_of_other_formulas": [{"formula": "K4Sb2O5", "space_group": "Pnma", "share_of_atoms": 0.5, "formation_energy_eV_per_atom": -1.679, "structure_is_from": "the Materials Project"}, {"formula": "Rb4Sb2O5", "space_group": "Pnma", "share_of_atoms": 0.5, "formation_energy_eV_per_atom": -1.651, "structure_is_from": "the Materials Project"}], "energy_above_that_mixture_meV_per_atom": 14}, "notes_on_the_results": {"notes": ["Through its 3 O, each Sb shares a corner with 1 Sb (Sb–O–Sb 138°). That count leaves out Rb and K.", "No moments survive from a start with parallel spins.", "The band gap is indirect, from Γ to a point near k = (0.29, 0.29, −0.49). The least direct gap lies at Γ. Here k is in the reciprocal axes of the conventional cell."]}, "run_times": {"relaxation_and_ground_state": ["The learned potential PET-MAD, first guess at the structure, which DFT may not use (11 atoms): 16 s on 4 vCPUs (AMD EPYC).", "r²SCAN single point, 3 runs (11 atoms): from 13 s (30 k-points) to 51 s (180 k-points) on 4 vCPUs (Intel Xeon), summing to 92 s.", "r²SCAN relaxation (11 atoms, 36 k-points, 5 steps): 25 s on 4 vCPUs (Intel Xeon).", "r²SCAN single point with band energies (11 atoms, 36 k-points, bands at 107 k-points): 24 s on 16 vCPUs (Intel Xeon).", "r²SCAN single point with band energies (11 atoms, 36 k-points, bands at 21 k-points): 20 s on 4 vCPUs (Intel Xeon).", "r²SCAN+SOC single point with band energies (11 atoms, 30 k-points, bands at 10 k-points): 22 s on 16 vCPUs (Intel Xeon).", "Together these used 22 vCPU-minutes."]}}